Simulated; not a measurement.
{"formula": "LiVO2F2", "space_group": "P2_1/c", "property": "relaxed structure and formation energy", "method": {"name": "r²SCAN", "program": "dft", "known_error": "On oxides and halides in our tests, it missed measured formation enthalpies by 0.07 eV per atom and volumes by 1% on average. Its competing phases and elements may have used any of our builds. Put on one zero, their energies agreed within 0.13 meV per atom in nine of ten, but about one magnetic run in fifty ended in another state."}, "notes": ["The hull is built from a list of measured and predicted phases of these elements, in the same method. Most of those were relaxed by a learned potential and then loosely by DFT, which in a few left the potential's cell as it was.", "In our tests the cohesive energies of 22 transition metals missed by 0.4 eV per atom on average, and a compound carries its elements' errors in proportion.", "A label such as O1 counts that element's sites, in the structure's order.", "The formation energy is relative to bcc Li, bcc V, O₂ molecules and F₂ molecules.", "In a chromate or an alkali metal's vanadate, the gap in r²SCAN can be too wide, as four were by 15 to 23% in our tests."], "structure": {"cell": {"a": 7.137, "b": 4.797, "c": 7.446, "beta": 103.97}, "sites": [["Li", "4e", 0.1476, 0.2541, 0.3416], ["V", "4e", 0.338, 0.7311, 0.1556], ["O", "4e", 0.3166, 0.606, 0.951], ["O", "4e", 0.4512, 0.0728, 0.8009], ["F", "4e", 0.1011, 0.5871, 0.1969], ["F", "4e", 0.1906, 0.0538, 0.0965]], "relaxed_in": "r²SCAN", "before_relaxation": {"source": "a calculated one from the Materials Project", "space_group": "P2_1/c", "cell": {"a": 7.477, "b": 4.916, "c": 7.537, "beta": 103.79}, "sites": [["Li", "4e", 0.1256, 0.2449, 0.3626], ["V", "4e", 0.3389, 0.733, 0.1629], ["O", "4e", 0.3158, 0.6157, 0.9528], ["O", "4e", 0.4625, 0.0607, 0.8002], ["F", "4e", 0.1134, 0.5642, 0.2021], ["F", "4e", 0.1831, 0.0436, 0.1072]]}}, "values": {"formation_energy_eV_per_atom": -2.839, "energy_above_hull_meV_per_atom": 12, "cohesive_energy_eV_per_atom": 5.12, "band_gap_eV": 2.57, "gap_is_direct": false, "least_direct_gap_eV": 2.7, "density_g_per_cm3": 3.43, "volume_Å3_per_atom": 10.31, "magnetic_order": "none", "dimensions_of_bonding": 3, "is_polar": false, "nearest_neighbours_Å": {"V–O": 1.61, "V–F": 1.86, "Li–F": 1.9}, "neighbours": {"Li": "4 F at 1.90 to 2.15 Å and 2 O at 2.15 and 2.41 Å [LiF₄O₂ octahedron, uneven bonds, angles 71 to 105°]", "V": "4 O (3 at 1.61 to 1.88 and 1 at 2.37 Å) and 2 F at 1.86 and 1.92 Å [VO₄F₂ octahedron, uneven bonds, angles 73 to 105°]", "O1": "2 V at 1.61 and 2.37 Å and 1 Li at 2.15 Å", "O2": "2 V at 1.74 and 1.88 Å (140° apart) and 1 Li at 2.41 Å", "F1": "2 Li at 1.90 and 1.91 Å and 1 V at 1.92 Å", "F2": "1 V at 1.86 Å and 2 Li at 2.06 and 2.15 Å"}, "shortest_distances_of_other_pairs_Å": {"Li–V": 3.15, "Li–Li": 3.27, "V–V": 3.39}, "lowest_mixture_of_other_formulas": [{"formula": "LiVOF4", "space_group": "P2_1/c", "share_of_atoms": 0.389, "formation_energy_eV_per_atom": -3.003, "structure_is_by_analogy": true}, {"formula": "V2O5", "space_group": "P4/n", "share_of_atoms": 0.389, "formation_energy_eV_per_atom": -2.478, "structure_is_from": "our own calculations"}, {"formula": "LiF", "space_group": "Fm-3m", "share_of_atoms": 0.222, "formation_energy_eV_per_atom": -3.171, "structure_is_from": "the Materials Project"}], "energy_above_that_mixture_meV_per_atom": -3}, "notes_on_the_results": {"notes": ["DFT reaches this structure both by itself and after a learned potential has taken the relaxation's first steps. No distortion of lower symmetry was looked for, except any that an order of spins or orbitals brings, so the crystal may be unstable against one.", "Through its 2 O and 4 F, Li shares edges with 2 V, and corners with 4 Li (Li–F–Li 118 to 124°) and 4 V. Through its 4 O and 2 F, V shares edges with 2 Li, and corners with 4 Li and 4 V (V–O–V 138 to 140°).", "The crystal lies 12 meV per atom above another structure of this formula, one from our own calculations in space group Pc. That structure has a formation energy of −2.850 eV per atom and 10.3 Å³ per atom, and is listed with 12 atoms in its primitive cell. On its own mesh of k-points, that structure's gap is 3.4 eV in r²SCAN.", "The V₂O₅ in the mixture lies 12 meV per atom below a measured form, which is in space group Pmmn (COD 2020756).", "No moments survive from a start with parallel spins.", "The band gap is indirect, from the zone-boundary point k = (0.5, 0.5, 0) to the zone-boundary point k = (0.5, 0, 0). The least direct gap lies at the zone-boundary point k = (0.5, 0, 0). Here k is in the reciprocal axes of the conventional cell."]}, "run_times": {"relaxation_and_ground_state": ["The learned potential PET-OMat, first guess at the structure, which DFT may not use (24 atoms): 10 s on 4 vCPUs (Intel Xeon).", "r²SCAN single point, 2 runs (24 atoms, 36 k-points, spin-polarised): 31 to 33 s each on 4 vCPUs (Intel Xeon).", "r²SCAN single point (24 atoms, 150 k-points): 12 s on 16 vCPUs (Intel Xeon).", "r²SCAN relaxation, 2 runs (24 atoms, 8 steps): 10 s (24 k-points) and 21 s (36 k-points) on 16 vCPUs (Intel Xeon).", "r²SCAN single point with band energies (24 atoms, 36 k-points, bands at 103 k-points): 19 s on 16 vCPUs (Intel Xeon).", "r²SCAN single point with band energies, 2 runs (24 atoms, 36 k-points): 22 s (bands at 19 k-points) and 30 s (bands at 22 k-points) on 4 vCPUs (Intel Xeon).", "Together these used 25 vCPU-minutes."]}}